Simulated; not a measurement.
{"property": "core-level binding energies and their shifts (XPS)", "surface": "amorphous SiO₂ with 4.1 Si–CH₃ per nm²", "species": "AlEt3 (triethylaluminium), adsorbed whole. Its Al is bonded to 1 O of the surface.", "structure_from": "r²SCAN+rVV10 in our DFT code relaxed it, after a search with a learned potential. It's the lowest structure found in which the adsorbate stays whole, but the search also met a lower product of a reaction. In that functional it lies at -0.99 eV from the clean slab and the free adsorbate.", "series": ["Core levels after adsorption of compounds of Al on amorphous SiO₂ with 4.1 Si–CH₃ per nm², changing the ligands", "Core levels after adsorption of AlEt3 on the metals, nitrides and oxides that meet in selective deposition, changing the surface", "Core levels after adsorption of AlEt3 on amorphous SiO₂, changing how the surface is ended"], "slab": "The slab was cut from a glass that the learned potential PET-MAD-S 1.6 quenched from the melt, and that r²SCAN+rVV10 relaxed to zero stress. Its lower part is held, and the cut bonds there are capped with H or OH. That potential chose which silanols to condense, and annealed the top, and r²SCAN+rVV10 then chose among several forms. CH₃ took the place of every silanol's OH, and one Si bears two. Here its cell has 54 O, 29 Si, 39 H, 12 C and Al in all, on 1.45 nm², which makes 0.69 of the added species per nm². This is one patch of 1.5 nm² of one glass, whose sites differ from each other and from other patches'. It has strained small rings, and hollows about 5 Å deep. Its CH₃ are crowded, so taking one off can also release strain.", "definition": "A binding energy is the energy that takes one electron out of that atom's core shell, with the other electrons relaxed and the nuclei held, as in the main line of an X-ray photoelectron spectrum (XPS). It counts from the clean face's vacuum level, with the substrate's own lines held where they are on the clean face, as spectra are aligned in practice. A measured spectrum counts from the sample's Fermi level, and so lies several eV lower, so it's the distances between the lines here, the substrate's included, that compare with one. A shift is this line less the other, so that a positive one is a higher binding energy. Its initial-state part is the change in the depth of the shell's Kohn–Sham level without a hole, and its final-state part is the rest, which is negative where the hole is better screened. Satellites, multiplets and vibrations are left out.", "method": "Plane-wave PAW DFT in VASP 6.6.1, in r²SCAN, HSE06 and PBEsol, all on that one structure, with a cutoff of 450 eV, real-space projectors, Gaussian smearing of 0.05 eV, the Γ point, and the Coulomb kernel cut off across the vacuum. The PAW files are O, Si_GW, H, C and Al_GW. Each energy is the difference of two self-consistent total energies, with and without the hole (ΔSCF). The hole is spherical and has no spin, and the rest of the core is frozen. The runs have no spin. The electron leaves the slab. Our own classical correction turns the thin slab, with a hole in every cell, into a thick solid with one hole. It treats the hole as a charge in a layered dielectric (after Komsa and Pasquarello, Phys. Rev. Lett. 110, 095505, 2013), whose permittivity is the slab's own answer to a field in r²SCAN. With a hole the bands' fillings are held, with few or no empty bands, so VASP's warnings of too few bands and of their order are expected. The energy is minimised until a step gains under 3 meV, or for at most 16 steps (twice, if those still gain over 30), in PBEsol from the ground state's orbitals, and then in each other functional from the last one's. That aims at the state which grows out of the ground state, though where the hole pulls an empty level down, electrons can drift into it. Charges are Bader's, from critic2, and count the hole's own. They're only a rough guide to a shift, since a hole makes its atom's basin swell, and the border between two atoms of one element moves easily. So a species' gain of Bader electrons overstates what the hole draws from the slab, most of all where its atom is bonded to the surface. A bond here is a distance within about 0.4 Å of the sum of two covalent radii.", "scale": "The calculation gives only differences, so each functional is made to match one measured line of each element, which no shift depends on: Al 2p3/2 at 72.7 eV from the Fermi level in aluminium (as given by Preobrajenski et al., 2021), with HSE06 made to match r²SCAN on AlCl3 gas instead; C 1s at 290.84 eV in CH4 gas (as given by Wang and Chong, 2025); O 1s at 539.9 eV in H2O gas (as given by Ozaki et al., 2016); Si 2p3/2 at 107.1 eV in SiH4 gas (our estimate from the 107.3 eV that Ozaki et al., 2016 give for Si 2p, which we take for the doublet's centre). ", "known_errors": "Our lab check was on OH, water and small molecules on oxides, half of them on TiO₂. r²SCAN missed 14 measured shifts between two lines of one element in one sample by 0.30 eV on average, or 11% of their mean size (HSE06 by 0.31 eV and PBEsol by 0.29 eV), and by 1.1 at most, and had the right sign in 14 of the 14 of 0.2 eV or more. It missed 4 distances between lines of unlike elements by 0.34 eV on average, or 0.16% (HSE06 by 0.26 eV and PBEsol by 0.53 eV), and by 0.5 at most. That met our own marks. It had no case like this one, with such a species on this sort of substrate, so these values' errors may be larger. The scale of Al is set in a metallic crystal, and carries over to other materials less well. On such scales r²SCAN's binding energies of gases were off from measurements by -0.1 to +0.1 eV for Sn, -1.2 to -0.3 eV for Ti, -1.1 to -0.3 eV for Cr, +0.3 to +0.4 eV for Fe and +0.2 to +0.9 eV for Co (at most 0.3%), and no other element was tested. A distance between such a line and another element's has that error too, and shifts between like compounds should be surer. On the molecules by which we chose the PAW files, r²SCAN's shifts differed on average from those of all-electron PySCF, whose whole core relaxes, by 0.15 eV for Al (6%; 6 molecules; 0.09 eV in the final-state part alone), 0.05 eV for C (1%; 10 molecules; 0.03 eV in the final-state part alone), 0.03 eV for O (2%; 8 molecules; 0.05 eV in the final-state part alone) and 0.18 eV for Si (7%; 6 molecules; 0.11 eV in the final-state part alone). In tests on a few insulators and semiconductors, a line moved by 0.03 eV on average and 0.16 at most with the holes twice as far apart, at the same coverage (21 holes, in PBEsol); by 0.03 eV on average and 0.10 at most with a thicker slab (9 holes, in PBEsol); by 0.01 eV on average and 0.08 at most with a finer k-mesh (15 holes, in PBEsol); by 0.03 eV on average and 0.13 at most with a cutoff of 600 eV and exact projectors (9 holes, in r²SCAN). Between our thin slabs of one compound, the distance of the substrate's own lines from each other varies by up to about 0.4 eV (0.7 in SrTiO₃). No shift of a surface species from a free molecule was checked against measurements, and such a one also has the error of the face's vacuum level. The lines are for this coverage, and include the field of the species in the other cells. In three PBEsol tests outside metals, a quarter of the coverage moved a line by 0.14 to 0.37 eV, or 14 to 27% of the species' change to the vacuum level. A line also depends on its structure: bonds 0.02 Å shorter moved one molecule's Hf 4f by 0.22 eV.", "substrate": {"about": "Its own lines are of a hole on one atom near the clean slab's middle, which is only 5 Å under its outermost atoms, moved by their initial-state shifts to the mean of that element's atoms there.", "binding_energy_eV": {"Si 2p3/2": {"r²SCAN": 108.09, "HSE06": 108.1, "PBEsol": 107.83}, "O 1s": {"r²SCAN": 537.34, "HSE06": 537.28, "PBEsol": 537.31}}, "standard_deviation_of_those_atoms'_levels_in_r²SCAN_eV": {"Si": 0.22, "O": 0.18}, "electronic_permittivity_in_the_slab's_middle_in_r²SCAN": 2.3, "change_of_the_vacuum_level_from_the_clean_face's_in_r²SCAN_eV": 0.63}, "lines": [{"line": "Al 2p3/2", "atom": "Al1", "which_is": "Al in AlEt3, bonded to 3 C, and to O of the surface", "atoms_like_it_with_itself": 1, "bond_lengths_ang": {"C": [1.98, 1.98, 1.99], "surface O": [2.1]}, "height_over_the_clean_face's_outermost_heavy_atom_ang": 0.6, "binding_energy_eV": {"r²SCAN": 76.97, "HSE06": 76.92, "PBEsol": 76.89}, "shifts": [{"from": "free AlEt3's Al bonded to 3 C", "eV": {"r²SCAN": -1.93, "HSE06": -1.96, "PBEsol": -1.98}, "initial-state_part_in_r²SCAN_eV": -1.12, "final-state_part_in_r²SCAN_eV": -0.81}], "in_r²SCAN": {"bader_charge_without_and_with_the_hole_e": [2.29, 2.32], "species'_gain_of_bader_electrons_with_the_hole": 0.12, "correction_for_the_hole's_images_already_included_eV": 2.43}}, {"line": "C 1s", "atom": "C2", "which_is": "C in AlEt3, bonded to 2 H, C and Al", "atoms_like_it_with_itself": 3, "bond_lengths_ang": {"H": [1.1, 1.1], "C": [1.53], "Al": [1.98]}, "height_over_the_clean_face's_outermost_heavy_atom_ang": 0.4, "binding_energy_eV": {"r²SCAN": 287.63, "HSE06": 287.66, "PBEsol": 287.73}, "shifts": [{"from": "free AlEt3's C bonded to 2 H, C and Al", "eV": {"r²SCAN": -1.73, "HSE06": -1.74, "PBEsol": -1.75}, "initial-state_part_in_r²SCAN_eV": -1.0, "final-state_part_in_r²SCAN_eV": -0.73}], "in_r²SCAN": {"bader_charge_without_and_with_the_hole_e": [-0.59, -1.3], "species'_gain_of_bader_electrons_with_the_hole": 0.07, "range_of_the_like_atoms'_initial-state_shifts_from_this_one_eV": [-0.17, 0.06], "correction_for_the_hole's_images_already_included_eV": 2.39}}, {"line": "C 1s", "atom": "C3", "which_is": "C in AlEt3, bonded to 3 H and C", "atoms_like_it_with_itself": 3, "bond_lengths_ang": {"H": [1.09, 1.1, 1.1], "C": [1.53]}, "height_over_the_clean_face's_outermost_heavy_atom_ang": 0.5, "binding_energy_eV": {"r²SCAN": 288.82, "HSE06": 288.82, "PBEsol": 288.81}, "shifts": [{"from": "free AlEt3's C bonded to 3 H and C", "eV": {"r²SCAN": -1.53, "HSE06": -1.53, "PBEsol": -1.56}, "initial-state_part_in_r²SCAN_eV": -0.72, "final-state_part_in_r²SCAN_eV": -0.81}], "in_r²SCAN": {"bader_charge_without_and_with_the_hole_e": [-0.01, -1.11], "species'_gain_of_bader_electrons_with_the_hole": 0.05, "range_of_the_like_atoms'_initial-state_shifts_from_this_one_eV": [-0.03, 0.04], "correction_for_the_hole's_images_already_included_eV": 2.41}}, {"line": "O 1s", "atom": "O4", "which_is": "surface O bonded to 2 Si, and to Al of the species", "atoms_like_it_with_itself": 1, "bond_lengths_ang": {"Si": [1.64, 1.67], "species Al": [2.1]}, "height_over_the_clean_face's_outermost_heavy_atom_ang": -1.5, "binding_energy_eV": {"r²SCAN": 537.84, "HSE06": 537.79, "PBEsol": 537.79}, "shifts": [{"from": "the substrate's own line", "eV": {"r²SCAN": 0.51, "HSE06": 0.52, "PBEsol": 0.48}, "initial-state_part_in_r²SCAN_eV": 0.64, "final-state_part_in_r²SCAN_eV": -0.13}], "in_r²SCAN": {"bader_charge_without_and_with_the_hole_e": [-1.66, -0.95], "correction_for_the_hole's_images_already_included_eV": 2.26}}], "agreement_of_the_functionals": {"shifts_whose_sign_they_agree_on": 4, "shifts_whose_sign_they_disagree_on": 0, "their_mean_span": "0.03 eV, or 2% of the shifts' mean size"}, "clean_face's_top_atoms'_binding_energies_in_r²SCAN_eV": ["C bonded to 3 H and Si, 0.7 Å deep: 289.31", "O bonded to 2 Si, 1.6 Å deep: 537.11"], "structure": {"about": "In Å, with z along the outward normal. The atoms with lines are numbered, and the rest of the species and the slab's nearest atoms follow.", "cell_ang": [[12.048, 0.0, 0.0], [-0.184, 12.041, 0.0], [0.0, 0.0, 24.0]], "atoms": ["Al1 0.00 0.00 0.00", "C2 -1.41 1.37 -0.18", "C3 0.30 -2.94 -0.06", "O4 0.50 -0.21 -2.03", "C -1.05 2.76 -0.73", "H -1.91 3.44 -0.79", "H -0.31 3.25 -0.11", "H -0.63 2.70 -1.74", "H -2.20 0.92 -0.80", "H -1.88 1.49 0.80", "C -0.56 -1.82 0.54", "H 1.36 -2.78 0.15", "H 0.05 -3.94 0.31", "H 0.20 -2.99 -1.16", "H -1.62 -2.01 0.33", "H -0.46 -1.86 1.63", "C 1.37 1.35 2.13", "C 1.71 0.51 0.89", "H 0.90 2.30 1.86", "H 0.67 0.84 2.79", "H 2.25 1.59 2.74", "H 2.23 -0.40 1.21", "H 2.43 1.06 0.27", "Si -0.67 -0.58 -3.12", "Si 1.97 0.31 -2.62", "H -3.97 2.00 -1.13", "H 2.91 3.20 0.24", "H 2.70 -3.77 -1.47", "H 3.25 -0.82 -0.90", "H 1.85 4.34 -0.57", "O 1.93 1.85 -2.15", "O -1.80 -1.28 -2.22", "O -0.02 -1.64 -4.14", "O 1.82 0.30 -4.27", "O -1.19 0.79 -3.81", "C 3.25 -0.82 -1.99", "H 3.28 -4.92 -0.27", "H 3.01 -1.83 -2.33", "C 2.85 3.92 -0.58", "C 3.07 -4.79 -1.33", "C -5.05 2.03 -0.95", "H -5.28 1.23 -0.24", "Si 3.08 2.99 -2.15", "H -4.25 5.53 -1.17", "O -3.97 -2.86 -1.62", "O -2.09 -3.67 -3.24", "H 2.25 -5.47 -1.61"]}, "run_times": ["the ground state of a slab in VASP, in PBEsol and then r²SCAN and then HSE06, with its answer to a field (135 atoms): 854 s on 16 vCPUs (Intel Xeon).", "a core hole of a slab in VASP, in PBEsol and then r²SCAN and then HSE06, 4 runs (135 atoms): 554 to 786 s each on 16 vCPUs (AMD EPYC, Intel Xeon)."]}